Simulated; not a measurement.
{"reaction": "[Zn(NEtMe)2]2 → 2 Zn(NEtMe)2", "what": "Splitting the dimer of bis(ethylmethylamido)zinc, in the gas", "ligands": {"NEtMe": "ethylmethylamido"}, "about": "Each species is calculated as one uncharged molecule in vacuum, in its lowest form found, whatever its form in a real solid, liquid or vapour. Molecules are chosen to fill series, and some have never been made.", "series": ["Splitting the dimer of M(NEtMe)2, in the gas", "Splitting the dimer of Zn(NEtMe)Z, in the gas", "Splitting the dimer of ZnZ2, in the gas"], "method": {"program": "The DFT code, in Gaussian basis sets, with all electrons and scalar relativity (X2C).", "structures": "Shapes, conformers and spins were searched with the learned potential OrbMol-v2. The lowest few of each spin were then relaxed in PBE0-D3(BJ), which also gave the harmonic vibrations. That used x2c-TZVPPall on C and H, and the energies' basis on other atoms.", "energies": "Single points on those structures, each with a search for lower electronic states, in x2c-TZVPPall (quadruple zeta from K on) with added diffuse functions, and with no counterpoise correction. Open shells are unrestricted, and so is a singlet where that lowers it. Each species has the spin that is lowest in ωB97M-V, which is the main method. ωB97M(2) is a double hybrid.", "thermal_terms": "An ideal gas at 1 bar, of rigid rotors with PBE0-D3(BJ)'s unscaled harmonic vibrations. The entropy of modes under about 100 cm⁻¹ is damped by Grimme's formula. Only one conformer counts, so entropies and free energies of floppy molecules are rough. All the methods share these terms, and the spin–orbit shift.", "charges_and_bond_orders": "Intrinsic charges and spin populations come from the DFT code's own form of intrinsic atomic orbitals, and bond orders are Wiberg–Mayer indices in similar orbitals.", "spin_orbit_coupling": "Only degenerate radicals' first-order lowering is counted, from their PBE0 orbitals, or for a free atom from the DFT code's built-in PBE atom."}, "check_against_measurements": "This reaction counts as unchecked, as the check had too few cases like it. On 20 measured enthalpies of splitting dimers (halides of Li, Na, K, Al, Ga, In, Sn and Fe, and Al2Me6), ωB97M-V is off by a mean of 5 kJ/mol (3.1%), and passes the marks that were set beforehand.", "check_of_the_search": "Of 139 random reactions that were searched again, with 2.5 times the effort and other random starts, 0 of 263 species and 2 of 32 saddles came out over 4 kJ/mol lower. The largest fall in a barrier was 41 kJ/mol (13%). The reaction enthalpies moved by a mean of 0.1 kJ/mol (0.04%). That leaves out 1 whose repeat hadn't ended.", "products_less_reactants": {"enthalpy_at_298_K_kJ_per_mol": {"ωB97M-V": 164.8, "PBE0-D3(BJ)": 160.7, "r²SCAN-D4": 158.6, "ωB97M(2)": 168.1}, "agreement": "The 4 values agree on its sign. They span 9 kJ/mol, or 6% of ωB97M-V's.", "its_parts_kJ_per_mol": {"ωB97M-V electronic energy": 170.5, "spin–orbit shift": 0.0, "PBE0-D3(BJ) zero-point energy": -7.6, "heating to 298 K": 1.9}, "PBE0-D3(BJ)_entropy_at_298_K_J_per_mol_K": 229, "ωB97M-V_Gibbs_energy_at_1_bar_kJ_per_mol": {"298 K": 97, "500 K": 51, "700 K": 7}, "D3(BJ)_dispersion's_part_of_PBE0's_value_kJ_per_mol": 48.1}, "ceilings_on_the_rate": {"method": "A rough ceiling, as no path was searched: the equilibrium constant, times the rate at which the two products would rejoin if every collision of hard spheres 5 Å across did so, and at most kT/h. A barrier to rejoining, a change of spin or the need to line up makes the real rate lower, perhaps by powers of ten. It's the forward rate alone, in the high-pressure limit, so a small molecule at a reactor's pressure can be far slower, and a surface far faster. The rates aren't checked against measurements, and an error of 10 kJ/mol changes one 8-fold at 300 °C. The methods share their entropies, whose error can be tenfold too, and isn't in the spread.", "200 °C": {"log10_of_the_rate_per_s": {"ωB97M-V": 3.0, "PBE0-D3(BJ)": 3.5, "r²SCAN-D4": 3.7, "ωB97M(2)": 2.7}, "spread_across_methods_in_powers_of_ten": 1.0, "in_ωB97M-V": {"set_by": "the products' parting", "ΔH_kJ_per_mol": 162, "log10_of_the_prefactor_of_exp(−ΔH/RT)_per_s": 20.9}}, "300 °C": {"log10_of_the_rate_per_s": {"ωB97M-V": 6.1, "PBE0-D3(BJ)": 6.5, "r²SCAN-D4": 6.7, "ωB97M(2)": 5.8}, "spread_across_methods_in_powers_of_ten": 0.9, "in_ωB97M-V": {"set_by": "the products' parting", "ΔH_kJ_per_mol": 161, "log10_of_the_prefactor_of_exp(−ΔH/RT)_per_s": 20.7}}, "400 °C": {"log10_of_the_rate_per_s": {"ωB97M-V": 8.2, "PBE0-D3(BJ)": 8.6, "r²SCAN-D4": 8.7, "ωB97M(2)": 8.0}, "spread_across_methods_in_powers_of_ten": 0.7, "in_ωB97M-V": {"set_by": "the products' parting", "ΔH_kJ_per_mol": 159, "log10_of_the_prefactor_of_exp(−ΔH/RT)_per_s": 20.6}}}, "species": [{"species": "[Zn(NEtMe)2]2", "name": "bis(ethylmethylamido)zinc dimer", "formula": "C12H32N4Zn2", "spin": "singlet", "starts_relaxed": {"by the learned potential": 72, "by DFT, until clearly higher": 1}, "in_PBE0-D3(BJ)": {"bonds_to_the_centre": [{"ligand": "NEtMe", "count": 2, "binds": "bridging", "distances_Å": {"Zn–N": [1.993, 2.048]}, "sum_of_those_bonds'_orders": 0.56, "ligand's_intrinsic_charge_e": -0.67}, {"ligand": "NEtMe", "count": 2, "distances_Å": {"Zn–N": 1.831}, "bond_order": 0.49, "relaxed_force_constant_N_per_m": 306, "ligand's_intrinsic_charge_e": -0.7}], "angles_degrees": {"N–Zn–N": [92, 124, 144]}, "distance_between_the_centres_Å": 2.804, "bond_order_between_the_centres": 0.0, "centre's_charge_e": {"intrinsic": 1.37, "Bader": 1.1}, "dipole_moment_D": 0.0, "highest_filled_level_eV": -5.27, "orbital_gap_eV": 5.02, "zero_point_energy_kJ_per_mol": 1158.2, "entropy_at_298_K_J_per_mol_K": 730, "strongest_harmonic_infrared_bands_[cm⁻¹,km/mol]": [[1276, 164], [2918, 241], [2936, 512], [2983, 287], [3091, 181]], "atoms_Å": "Zn 0.000 0.000 0.000; C 3.136 0.191 0.640; C 2.794 -0.762 -0.484; N 1.456 -1.318 -0.343; C 1.185 -2.232 -1.444; H 4.141 0.598 0.515; H 2.441 1.037 0.669; H 3.104 -0.313 1.611; H 2.885 -0.240 -1.448; H 3.534 -1.575 -0.509; H 1.897 -3.067 -1.459; H 0.182 -2.656 -1.359; H 1.252 -1.730 -2.419; C 0.688 1.568 -2.594; C -0.559 2.111 -1.934; N -0.862 1.459 -0.693; C -2.012 2.029 -0.051; H 0.891 2.079 -3.536; H 1.559 1.701 -1.945; H 0.584 0.501 -2.808; H -0.430 3.196 -1.771; H -1.405 2.023 -2.640; H -1.877 3.102 0.166; H -2.924 1.947 -0.666; H -2.219 1.532 0.899; Zn 1.028 -2.149 1.480; C -2.110 -2.338 0.836; C -1.767 -1.387 1.961; N -0.429 -0.832 1.822; C -0.158 0.080 2.925; H -3.115 -2.745 0.960; H -1.415 -3.184 0.806; H -2.077 -1.833 -0.134; H -1.859 -1.910 2.924; H -2.507 -0.573 1.987; H -0.869 0.916 2.941; H 0.846 0.504 2.840; H -0.225 -0.424 3.899; C 0.323 -3.732 4.059; C 1.583 -4.261 3.413; N 1.892 -3.606 2.175; C 3.052 -4.166 1.542; H 0.116 -4.245 5.000; H -0.538 -3.874 3.401; H 0.415 -2.663 4.276; H 1.468 -5.347 3.248; H 2.421 -4.164 4.128; H 2.928 -5.240 1.325; H 3.958 -4.076 2.165; H 3.262 -3.668 0.593"}}, {"species": "Zn(NEtMe)2", "name": "bis(ethylmethylamido)zinc", "formula": "C6H16N2Zn", "spin": "singlet", "starts_relaxed": {"by the learned potential": 32, "by DFT, until clearly higher": 3}, "in_PBE0-D3(BJ)": {"bonds_to_the_centre": [{"ligand": "NEtMe", "count": 2, "distances_Å": {"Zn–N": 1.795}, "bond_order": 0.53, "relaxed_force_constant_N_per_m": 357, "ligand's_intrinsic_charge_e": -0.67}], "angles_degrees": {"N–Zn–N": [179]}, "centre's_charge_e": {"intrinsic": 1.34, "Bader": 1.06}, "dipole_moment_D": 0.23, "highest_filled_level_eV": -5.64, "orbital_gap_eV": 5.38, "zero_point_energy_kJ_per_mol": 575.3, "entropy_at_298_K_J_per_mol_K": 479, "strongest_harmonic_infrared_bands_[cm⁻¹,km/mol]": [[1219, 136], [1284, 142], [2937, 202], [2951, 496], [3095, 112]], "atoms_Å": "Zn 0.000 0.000 0.000; C -2.312 0.537 1.847; C -1.279 1.637 1.951; N -0.166 1.435 1.065; C 0.815 2.482 1.147; H -1.878 -0.435 2.101; H -2.718 0.476 0.833; H -3.146 0.714 2.528; H -0.931 1.706 2.996; H -1.763 2.605 1.736; H 0.387 3.465 0.893; H 1.241 2.573 2.159; H 1.645 2.303 0.460; C -1.052 -0.258 -2.806; C -0.294 -1.504 -2.403; N 0.202 -1.437 -1.056; C 0.914 -2.622 -0.661; H -0.411 0.627 -2.750; H -1.419 -0.334 -3.830; H -1.916 -0.097 -2.154; H -0.956 -2.379 -2.520; H 0.537 -1.664 -3.111; H 1.275 -2.543 0.367; H 0.279 -3.520 -0.716; H 1.790 -2.812 -1.301"}}], "notes_on_the_results": {"remarks": ["The dimer is bridged by 2 NEtMe."]}, "run_times": ["search over shapes, conformers and spins, with the learned potential OrbMol-v2, 2 runs (25 to 50 atoms): 89 to 1,065 s each on 4 vCPUs (AMD EPYC).", "PBE0-D3(BJ) relaxations and vibrations, in the DFT code (50 atoms): 627 s on 32 vCPUs (AMD EPYC).", "single points in four functionals, with PBE0's charges and bond orders, in the DFT code (50 atoms): 325 s on 32 vCPUs (AMD EPYC).", "PBE0-D3(BJ) relaxations and vibrations, in the DFT code (25 atoms): 481 s on 8 vCPUs (AMD EPYC).", "single points in four functionals, with PBE0's charges and bond orders, in the DFT code (25 atoms): 199 s on 8 vCPUs (AMD EPYC)."]}